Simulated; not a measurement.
{"defect": "interstitial Cl", "place": "0.1 Å into the Si from interface 2, Si(001) under Si₄O₅N₂", "stack": "Si₄O₅N₂ on Si(001)", "series": ["an interstitial at one place by the interface (at atom O121) in a stack of Si₄O₅N₂ on Si(001), by its element"], "model": "The clean cell has 236 atoms and is 11.5 × 11.5 Å in the plane. It repeats 18 Å of Si and 11 Å of amorphous Si₄O₅N₂, with no vacuum. In the plane the Si has r²SCAN's lattice constant (a = 5.444 Å). The film is one small, fully bonded network of about 2.4 g/cm³, which stands in for the glass. The channel's atoms with one, two and three bonds to O or N number 4, 4 and 1 at interface 1, and 4, 5 and 3 at interface 2. The cell is one of 48 networks that were annealed by switching bonds under a model of springs, with six H atoms on chosen sorts of site. The learned potential PET-MAD relaxed the lowest, and r²SCAN chose among eight for a low energy, a clean gap, a small field in the channel and a usual density. The cell was aged until 47 anneals and pushes with PET-MAD proposed nothing that r²SCAN put 0.01 eV lower. r²SCAN then relaxed its atoms and its period. A real interface has many local structures, and this is only one.", "method": "Plane-wave PAW DFT in our DFT code, with waves that fade out about a cutoff of 510 eV and end at 561, the one k-point (¼, ¼, ¼) and 0.01 eV of Gaussian smearing. The meta-GGA r²SCAN and the screened hybrid HSE06 each relaxed all the atoms, at a fixed lattice. The learned potential PET-MAD, which knows no charge, relaxed 128 starts near this site and proposed 32 forms. Rough neutral single points, and then the relaxed states' orbitals, suggested which charges could be stable with the Fermi level between about -1.6 and 2.7 eV on HSE06's scale below. No charge past ±4 was tried, nor past ±2 in a cell that differs from the clean one only by an O atom or an added H. r²SCAN relaxed the likeliest forms, and some that were built by rule, with the charge +1, 0 or −1. In each charge that it held, it also relaxed any new form among the lowest two that another learned potential found from those forms and 32 or more distortions. That search had two rounds, whose starts and forms are counted together, repeats included. The second had more and other distortions, and handed up to twice as many forms to r²SCAN. HSE06 relaxed the lowest of them and further starts, with the charge +1 or −1. Each charge's lowest state was then solved again, in every functional, with a free spin and a search for lower electronic states. A charge counts only if it stays at the defect. Its periodic images are removed by this study's own solution of Komsa and Pasquarello's model, with a Gaussian charge and a fitted dipole between layers of calculated permittivity, lined up at the far atoms. As a check, HSE06 relaxed each state again in a cell of twice the area, without that search. A layer's band edges are calculated apart, in the same functional on a k-mesh, and lined up by the potential at its inner atoms. They are the bulk material's, and lack a thin layer's confinement, though a monolayer's are those of the lone sheet. A crystal's have r²SCAN's shift from spin–orbit coupling, which nothing else has, and a glass's lie in the tails of its bands. No energy has vibrations or temperature.", "known_errors": "Against 10 measured levels of dangling bonds at Si and SiC under SiO₂, HSE06 was 0.58 eV off on average (28% of the gap). That failed our check, as it did no better between like cases than predicting no change. On Si its +1/0 levels were on average 0.31 eV too low (28%), and its 0/−1 levels 0.13 eV too high (12%). On SiC those of a C adatom over a second-layer C, which may not be the measured centre, were 2.01 eV too high (62%). Against 46 measured levels of main-group defects in bulk crystals, placed in the middle of such stacks' channels, HSE06 gave a value for 43, and was 0.13 eV off on average (7% of the gap). That missed our marks, but beat predicting no change between like cases. Against 24 measured levels of transition metals placed likewise, HSE06 was 0.18 eV off on average (13% of the gap). That passed our check. Against 9 measured levels in insulators, which are less surely assigned, HSE06 gave a value for 7, and was 0.54 eV off on average (8% of the insulator's calculated gap), mostly too low. That missed our marks, but beat predicting no change between like cases. Against 36 measured valence offsets at insulators, HSE06 was 0.73 eV off on average (36% of their size), mostly too low. That missed our marks, but beat predicting no change between like cases. HSE06's isotropic hyperfine couplings were a median of 22% from 9 measured ones. That missed our marks, but beat predicting no change between like cases. A 4×4 k-mesh moved r²SCAN's formation energies of seven defects by up to 0.03 eV (about 1%) in a stack on Si that is 12 Å wide, and a Si vacancy's by 0.18 eV (about 5%) in one of 11 Å. The search for forms had one round unless the method says two, and it can miss a lower one, above all in a glass. After one round, a harder search put some charge over 0.1 eV lower in r²SCAN in 18 of 70 random defects, by 0.55 eV on average (19% of those formation energies) and up to 1.3. After two, a third round did so in 8 of 50 others, by 0.47 eV on average (23% of those formation energies) and up to 1.0. A state with fewer than two unpaired electrons had our DFT code's light search for lower electronic states, and its standard one lowered none of 180 such states. In 139 defects, VASP's r²SCAN levels on the same structures differed by 0.02 eV on average (0.8% of the first layer's HSE06 gap).", "notes": ["In HSE06 these atoms have left their sites in the clean stack, by up to 2.1 Å: in charge +1 and −1, O120 and O121. The energies and levels of such a charge include that rearrangement.", "In charge −1 the atoms ended in different forms in HSE06 and r²SCAN, so part of their difference is one of structure.", "In HSE06's charge −1 the added atom has pushed one of the stack's own over 2 Å away. The place given is the added atom's, and the trap may lie several Å from it.", "A cell of twice the area moves HSE06's energy of charge −1 by -0.28 eV, so the values aren't converged to better than that."], "conventions": "Edges, levels and orbitals count from each functional's own valence edge of Si, where that layer comes nearest to the defect. A formation energy has the Fermi level there, and exchanges atoms with Cl₂ molecules. Atoms keep their numbers in the clean stack. The near atoms' places count from the defect's centre, with z across the layers. Each is at its periodic image nearest that, so a bond may cross the cell's edge. An IAO charge is an atom's charge in our DFT code's intrinsic atomic orbitals. A distortion includes any shift of whole layers against each other, which so small a cell can exaggerate.", "band_edges_eV": {"HSE06": {"Si": {"valence": 0.0, "conduction": 1.13}, "amorphous Si₄O₅N₂": {"valence": -2.21, "conduction": 3.79}}, "HISS": {"Si": {"valence": 0.0, "conduction": 1.41}, "amorphous Si₄O₅N₂": {"valence": -2.55, "conduction": 4.32}}, "TASK": {"Si": {"valence": 0.0, "conduction": 1.0}, "amorphous Si₄O₅N₂": {"valence": -2.14, "conduction": 4.48}}, "r²SCAN": {"Si": {"valence": 0.0, "conduction": 0.76}, "amorphous Si₄O₅N₂": {"valence": -1.81, "conduction": 3.23}}, "G₀W₀ from HSE06, in the bulk crystal, on HSE06's scale, with no like correction to the defect's levels": {"known_error": "G₀W₀'s edges aren't shown to be better than the hybrids'. It has no vertex terms or vibrations, its gap of Si is 1.41 eV, or 26% over the 1.12 measured at room temperature, and a start from r²SCAN made seven crystals' gaps 6 to 15% narrower.", "Si": {"valence": -0.55, "conduction": 0.86}}}, "lowest held charges as the Fermi level rises through the gap of Si": {"HSE06": ["+1", "−1"], "HISS": ["+1", "−1"], "TASK": ["+1", "−1"], "r²SCAN": ["+1", "−1"]}, "charge_transition_levels": [{"charges": "+1/−1", "eV": {"HSE06": 0.77, "HISS": 1.04, "TASK": 0.36, "r²SCAN": 0.47}, "against Si": {"in the gap": ["HSE06", "HISS", "TASK", "r²SCAN"]}, "in_HSE06": {"both_charges_can_be_the_lowest": true, "mass_weighted_distortion_angstrom_root_u": 19.8, "note": "The two charges differ in their bonds, so the distortion and any relaxation energy include that rebonding, which may have a barrier.", "from the edges of Si, eV": {"over_valence": 0.77, "under_conduction": 0.36}, "from the edges of amorphous Si₄O₅N₂, eV": {"over_valence": 2.98, "under_conduction": 3.02}, "eV in a cell of twice the area": 0.61}}], "charge_states": [{"charge": "+1", "formation_energy_eV": {"HSE06": -0.4, "HISS": -0.73, "r²SCAN": -0.35}, "in_HSE06": {"net_spin_moment_mu_B": 0, "atoms": [{"atom": "Cl237", "bonds_angstrom": {"Si3": 2.062}, "iao_charge": -0.24}, {"atom": "Si2", "bonds_angstrom": {"H122": 1.464, "O233": 1.837, "Si11": 2.363, "Si10": 2.373}, "bond_angles_degrees": [90.8, 106.9, 107.4, 111.2, 116.7, 122.9], "iao_charge": 0.55, "iao_charge_in_the_clean_stack": 0.04}, {"atom": "Si3", "bonds_angstrom": {"O232": 1.588, "O120": 1.62, "Cl237": 2.062, "Si12": 2.252}, "bond_angles_degrees": [97.0, 101.5, 102.4, 102.8, 116.9, 137.4], "iao_charge": 1.22, "iao_charge_in_the_clean_stack": 1.41}, {"atom": "O121", "bonds_angstrom": {"Si14": 1.595, "Si6": 1.614}, "bond_angles_degrees": [157.3], "iao_charge": -0.91, "iao_charge_in_the_clean_stack": -0.89}, {"atom": "Si6", "bonds_angstrom": {"O121": 1.614, "N142": 1.73, "Si15": 2.244, "Si156": 2.252}, "bond_angles_degrees": [96.9, 100.9, 104.1, 113.6, 116.5, 122.3], "iao_charge": 0.81, "iao_charge_in_the_clean_stack": 0.31}, {"atom": "Si14", "bonds_angstrom": {"O121": 1.595, "O120": 1.669, "Si26": 2.271, "Si23": 2.4}, "bond_angles_degrees": [98.3, 101.7, 105.5, 111.0, 117.1, 122.3], "iao_charge": 1.0, "iao_charge_in_the_clean_stack": 0.51}, {"atom": "Si12", "bonds_angstrom": {"Si3": 2.252, "Si22": 2.31, "Si5": 2.387, "Si24": 2.436}, "bond_angles_degrees": [97.8, 104.5, 106.9, 112.2, 112.5, 120.5], "iao_charge": -0.17, "iao_charge_in_the_clean_stack": 0.45}, {"atom": "O120", "bonds_angstrom": {"Si3": 1.62, "Si14": 1.669}, "bond_angles_degrees": [116.9], "iao_charge": -0.9, "iao_charge_in_the_clean_stack": -0.92}], "new_bonds_angstrom": {"Si2–O233": 1.84, "Si3–Si12": 2.25, "Si3–Cl237": 2.06, "Si6–O121": 1.61, "Si14–O120": 1.67}, "broken_bonds_angstrom": {"Si2–Si3": 4.03, "Si3–O121": 3.54, "Si6–Si14": 3.15, "Si12–O120": 3.05}, "largest_move_of_a_host_atom_angstrom": {"within 5 Å": 1.85, "beyond": 0.44}, "included_correction_for_periodic_images_eV": 0.08, "near_atoms_angstrom": {"Cl237": [0.0, 0.0, 0.0], "Si3": [1.4, 1.35, 0.68], "H122": [-2.1, 1.27, -0.57], "O232": [1.72, 2.02, -0.72], "Si2": [-2.61, 0.94, 0.76], "O120": [2.54, 0.38, 1.31], "Si11": [-2.08, -1.07, 1.88], "N142": [-0.09, -3.06, -0.34], "O121": [1.99, -2.09, 1.26], "Si14": [2.02, -0.87, 2.28], "O228": [-0.79, -1.65, -2.71], "O208": [-1.49, 0.97, -2.85], "Si23": [-0.15, -0.86, 3.32], "Si181": [0.16, -2.78, -2.06], "O221": [3.12, -0.06, -1.53], "Si1": [-1.62, -3.04, 0.48], "Si159": [-1.91, -0.56, -3.1], "Si6": [1.4, -3.38, 0.49], "Si12": [1.45, 3.13, 2.06], "Si10": [-2.22, 2.83, 2.15], "O233": [-4.31, 0.75, 0.09], "Si22": [-0.32, 2.9, 3.52], "Si156": [2.85, -3.37, -1.23], "Si5": [1.06, 4.82, 0.42], "Si26": [3.82, -0.99, 3.65], "Si15": [1.61, -5.05, 1.97], "Si24": [3.61, 2.98, 3.17]}}, "change of HSE06's formation energy in a cell of twice the area, eV": 0.03, "higher_forms_without_the_electronic_search": {"HSE06": [{"eV_higher": 0.11, "net_spin_moment_mu_B": 0, "new_bonds_angstrom": {"Si2–O233": 1.84, "Si3–Cl237": 1.99}, "broken_bonds_angstrom": {"Si2–Si3": 3.95}}], "r²SCAN": [{"eV_higher": 0.04, "net_spin_moment_mu_B": 0, "new_bonds_angstrom": {"Si2–O233": 1.85, "Si3–Cl237": 1.99}, "broken_bonds_angstrom": {"Si2–Si3": 3.95}}, {"eV_higher": 0.31, "net_spin_moment_mu_B": 0, "new_bonds_angstrom": {"Si2–O120": 1.71, "Si3–Cl237": 1.98}, "broken_bonds_angstrom": {"Si2–Si3": 2.95, "Si12–O120": 2.68}}, {"eV_higher": 0.36, "net_spin_moment_mu_B": 0, "new_bonds_angstrom": {"Si1–Cl237": 2.17, "Si11–Cl237": 2.16}, "broken_bonds_angstrom": {"Si1–Si11": 3.86}}]}}, {"charge": "−1", "formation_energy_eV": {"HSE06": 1.14, "HISS": 1.34, "r²SCAN": 0.58}, "in_HSE06": {"net_spin_moment_mu_B": 0, "atoms": [{"atom": "Cl237", "bonds_angstrom": {"Si181": 2.283}, "iao_charge": -0.36}, {"atom": "Si1", "bonds_angstrom": {"O225": 1.663, "Si13": 2.325, "Si11": 2.338, "Si6": 2.395}, "bond_angles_degrees": [100.9, 105.5, 107.3, 111.1, 114.0, 116.7], "iao_charge": 0.57, "iao_charge_in_the_clean_stack": 0.99}, {"atom": "N142", "bonds_angstrom": {"Si6": 1.708, "Si156": 1.71, "Si181": 1.857}, "bond_angles_degrees": [92.3, 121.9, 122.4], "iao_charge": -1.11, "iao_charge_in_the_clean_stack": -1.06}, {"atom": "Si2", "bonds_angstrom": {"H122": 1.467, "O120": 1.637, "Si10": 2.323, "Si11": 2.335}, "bond_angles_degrees": [94.4, 95.8, 107.1, 114.3, 114.8, 123.2], "iao_charge": 0.69, "iao_charge_in_the_clean_stack": 0.04}, {"atom": "Si3", "bonds_angstrom": {"O120": 1.597, "O232": 1.601, "O121": 1.62, "Si12": 2.249}, "bond_angles_degrees": [103.7, 106.0, 107.6, 111.0, 111.0, 117.3], "iao_charge": 1.44, "iao_charge_in_the_clean_stack": 1.41}, {"atom": "Si6", "bonds_angstrom": {"N142": 1.708, "Si15": 2.318, "Si14": 2.363, "Si1": 2.395}, "bond_angles_degrees": [98.7, 103.6, 103.7, 111.6, 111.6, 126.7], "iao_charge": 0.43, "iao_charge_in_the_clean_stack": 0.31}, {"atom": "Si156", "bonds_angstrom": {"O220": 1.627, "O193": 1.659, "N142": 1.71, "N130": 1.75}, "bond_angles_degrees": [88.9, 100.9, 111.7, 113.5, 119.5, 122.7], "iao_charge": 1.65, "iao_charge_in_the_clean_stack": 1.38}, {"atom": "Si12", "bonds_angstrom": {"Si3": 2.249, "Si24": 2.356, "Si22": 2.363, "Si5": 2.417}, "bond_angles_degrees": [96.7, 98.1, 108.2, 108.7, 111.8, 128.0], "iao_charge": -0.25, "iao_charge_in_the_clean_stack": 0.45}], "new_bonds_angstrom": {"Si1–Si6": 2.4, "Si2–O120": 1.64, "Si3–Si12": 2.25, "N142–Si156": 1.71, "Si181–Cl237": 2.28}, "broken_bonds_angstrom": {"Si1–N142": 3.25, "Si2–Si3": 3.16, "Si6–Si156": 2.99, "Si12–O120": 3.05}, "largest_move_of_a_host_atom_angstrom": {"within 5 Å": 2.07, "beyond": 0.32}, "included_correction_for_periodic_images_eV": 0.1, "near_atoms_angstrom": {"Cl237": [-0.03, -0.92, -0.82], "O120": [-0.18, 1.02, 1.17], "Si3": [1.32, 1.43, 0.81], "Si2": [-1.81, 1.02, 0.98], "H122": [-2.08, 1.2, -0.45], "O232": [1.44, 1.88, -0.72], "O121": [2.23, 0.12, 1.1], "Si14": [1.71, -1.17, 2.02], "Si11": [-2.17, -1.0, 2.1], "Si6": [0.76, -2.99, 0.84], "O208": [-1.43, 0.93, -2.91], "Si1": [-1.63, -2.92, 0.89], "Si181": [0.34, -2.67, -2.24], "Si23": [-0.2, -0.93, 3.42], "O221": [3.1, -0.07, -1.75], "N142": [1.13, -3.47, -0.76], "O228": [-0.79, -1.82, -3.17], "Si159": [-1.86, -0.62, -3.2], "O225": [-2.34, -3.08, -0.61], "N130": [2.01, -2.37, -2.73], "Si12": [1.68, 3.25, 2.08], "Si10": [-2.14, 2.91, 2.28], "Si156": [2.7, -3.31, -1.41], "Si22": [-0.16, 2.95, 3.53], "O193": [3.93, -2.74, -0.46], "Si5": [1.1, 4.93, 0.45], "Si15": [1.58, -4.85, 1.96], "Si13": [-2.1, -4.75, 2.24], "Si24": [3.73, 2.98, 3.21], "O220": [3.3, -4.74, -1.89]}}, "change of HSE06's formation energy in a cell of twice the area, eV": -0.28, "higher_forms_without_the_electronic_search": {"r²SCAN": [{"eV_higher": 0.05, "net_spin_moment_mu_B": 0, "new_bonds_angstrom": {"Si1–Si6": 2.4, "Si2–O120": 1.64, "Si3–Si12": 2.25, "N142–Si156": 1.71, "Si181–Cl237": 2.29}, "broken_bonds_angstrom": {"Si1–N142": 3.25, "Si2–Si3": 3.16, "Si6–Si156": 2.99, "Si12–O120": 3.05}}, {"eV_higher": 0.66, "net_spin_moment_mu_B": 0, "new_bonds_angstrom": {"Si3–Cl237": 2.27}}]}}], "charges_tried_and_not_held": {"r²SCAN": {"0": "the charge or a change of bonds went elsewhere in the stack"}}, "agreement_of_the_functionals": {"formation_energies_of_one_sign": "2 of 2"}, "run_times": ["r²SCAN relaxation in our DFT code, 21 runs (236 to 237 atoms): 60 to 854 s each on 16 vCPUs (AMD EPYC, Intel Xeon).", "search of the defect's forms with the learned potential PET-MAD, 2 runs (237 atoms): 905 to 1,415 s each on 16 vCPUs (AMD EPYC).", "r²SCAN single point with a search for lower states in our DFT code, 4 runs (236 to 237 atoms): 93 to 159 s each on 16 vCPUs (AMD EPYC, Intel Xeon, Intel Xeon 6975P-C).", "r²SCAN rough single points on the proposed forms in our DFT code, 8 runs (237 atoms): 80 to 242 s each on 16 vCPUs (AMD EPYC, AMD EPYC 9755, Intel Xeon).", "relaxations with a learned potential, and not DFT, 4 runs (237 atoms): 6 to 8 s each on one shared H100.", "HSE06 relaxation in our DFT code, 5 runs (236 to 237 atoms): 245 to 757 s each on 16 vCPUs (AMD EPYC, Intel Xeon, Intel Xeon 6975P-C, Intel Xeon Platinum 8488C).", "HSE06 single point with a search for lower states in our DFT code (236 atoms): 29 s on one H200.", "HSE06 single point with a search for lower states in our DFT code, 2 runs (237 atoms): 31 s each on one H100.", "HISS single point with a search for lower states in our DFT code, 2 runs (237 atoms): 45 to 46 s each on one H100.", "HISS single point with a search for lower states in our DFT code (236 atoms): 48 s on one H200.", "TASK single point with a search for lower states in our DFT code, 2 runs (237 atoms): 11 s each on one H100.", "TASK single point with a search for lower states in our DFT code (236 atoms): 90 s on 16 vCPUs (AMD EPYC).", "r²SCAN relaxation in our DFT code (236 atoms): 15 s on one H100.", "HSE06 relaxation in our DFT code (472 atoms): 36 s on one H200.", "HSE06 relaxation in our DFT code, 2 runs (473 atoms): 33 to 42 s each on one H100."]}